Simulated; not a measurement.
{"material": "Ni2ZrGa", "space_group": "Fm-3m (225)", "method": "Plane-wave PAW DFT in our DFT code, on a perfect, fully ordered crystal, which may really be disordered, or stable only at another pressure or temperature. The main method, r²SCAN, relaxed it at 0 K within its space group, and searched its primitive cell for a lower electronic or magnetic state. Its Fermi surface is in r²SCAN, PBEsol, LAK (the meta-GGA of Lebeda, Aschebrock and Kümmel), HSE06 and r²SCAN with spin–orbit coupling, all from that structure and any moments, with no further search. Spin–orbit coupling is left out unless it's named. The interpolated bands were cut into sheets at a row of energies, for a thermal mean at 295 K, and Chambers's formula was summed over the electrons' semiclassical orbits on them, without magnetic breakdown. Except in any section on phonons, the scattering isn't calculated. Every state is assumed to have either the same mean free path λ or the same relaxation time, whose size then cancels from the weak-field Hall coefficient. In r²SCAN with spin–orbit coupling the sheets are the program's coarser ones, since the run with the usual ones failed. The Hall tensors for assumed scattering in r²SCAN with spin–orbit coupling, at 295 K, and any bands' parts of them, come instead from further runs, in which our own code summed the weak-field limit of Chambers's formula over the sheets' triangles, with no orbits. Those sheets were cut at the usual accuracy, though in r²SCAN with spin–orbit coupling without the program's optional refinement.", "definitions": "The Hall tensor R is that of E = (R B) × J, and is negative for electrons. Its mean is a third of its trace. The Hall density is 1/|eR|, from that mean, and counts the carriers only for a single round pocket. ρλ is the resistivity times an equal path, and its mean is that of the mean conductivity. The Hall mobility is the size of the mean R over the mean resistivity, so in an anisotropic metal it mixes directions. It's left out where the anisotropy is extreme, or puts it above the mobility for every choice of axes. The ballistic conductance is per area of the named plane. x lies along a, y in the plane of a and b, and z at right angles to both.", "tests": "Our tests, as shares of a Hall tensor's largest component (or of 0.5e-10 m³/C, if that is more), for assumed scattering: in the main method, finer meshes and sheets moved about 4,000 metals' tensors at 0 K by a median 0.3%, about one in 100 by over 10%, and the worst by 56%. Our own sum over the triangles stands in for the orbits where the usual sheets failed, where ρλ differs over tenfold between directions, or where the tensors at 0 and 295 K lie very far apart. In PBEsol, VASP with BoltzTraP2 repeated 131 cells of up to 8 atoms within a median 2.5% for equal paths and 5% for equal times, though a tenth were over about 20% off, and the worst 73%. The finer settings moved the mean transverse magnetoresistance at 100 T nm by a median 0.3% of itself and up to 20%, where it's over 0.001%. HSE06's k-mesh is twice as coarse as the others', and neither it nor the phonons' meshes were tested.", "lab_check": "Our Hall coefficients missed their lab check, which was fixed beforehand for equal paths. In 15 nonmagnetic compounds at room temperature, two of them silicides and none an aluminide, the main method's differed from the measured ones by a median 59%, with one sign wrong, and 5 of 14 elements' signs were wrong too. For equal times the compounds' differed by 57%, with no sign wrong. With the phonons' own scattering they differed by 39%, with no sign wrong, in the 14 that gave a value. Most of the measurements are of films or were read off figures, and three doubtful ones were left out. Other studies of three of our worst misses, which we looked for only afterwards, differ from those used by up to tenfold and lie nearer to ours, so these figures may overstate our errors up to twofold.", "series": ["Crystals in Fm-3m with 1 Ga, 2 Ni and 1 X in the primitive cell: Hall coefficients", "Crystals in Fm-3m with 2 Ni, 1 Zr and 1 X in the primitive cell: Hall coefficients"], "doubts": ["Some of these results are doubtful; see the notes after them."], "with_the_phonons'_scattering": {"method": "The linearised Boltzmann equation was solved at 295 K, at each functional's own 0 K lattice and without spin–orbit coupling, with harmonic phonons and their couplings from density-functional perturbation theory. It leaves out thermal expansion, anharmonicity, defects and all other scattering. The mean free path is ρλ over the resistivity, averaged over three axes.", "no_result": {"r²SCAN": "Its harmonic phonons have imaginary modes, of up to 4.4i meV, beside which the scattering has no converged value.", "PBEsol": "Its harmonic phonons have imaginary modes, of up to 4.2i meV, beside which the scattering has no converged value.", "RPBE": "Its harmonic phonons have imaginary modes, of up to 2.9i meV, beside which the scattering has no converged value."}}, "Hall_coefficient_at_295_K_for_assumed_scattering_1e-10_m3_C": {"r²SCAN": {"equal_mean_free_paths": -0.128, "equal_relaxation_times": 0.315}, "PBEsol": {"equal_mean_free_paths": -0.085, "equal_relaxation_times": 0.301}, "LAK": {"equal_mean_free_paths": -0.201, "equal_relaxation_times": 0.427}, "HSE06": {"equal_mean_free_paths": -0.058, "equal_relaxation_times": 0.706}, "r²SCAN with spin–orbit coupling": {"equal_mean_free_paths": -0.199, "equal_relaxation_times": 0.243}}, "its_mean_for_equal_paths": {"sign": "All 5 methods with a value have it negative, though they share that assumption.", "range_across_methods_1e-10_m3_C": 0.143, "as_percent_of_their_mean_size": 110.0, "equal_times_give_the_opposite_sign_in": ["r²SCAN", "PBEsol", "LAK", "HSE06", "r²SCAN with spin–orbit coupling"]}, "by_band_in_r²SCAN_for_equal_paths": {"about": "The bands near the Fermi level, upwards in energy, but for those with next to no part. Two that a screw axis sticks together on a face of the zone count as one.", "bands": [{"percent_of_the_conductivity": 9.0, "part_of_the_mean_Hall_coefficient_1e-10_m3_C": 1.21}, {"percent_of_the_conductivity": 78.8, "part_of_the_mean_Hall_coefficient_1e-10_m3_C": -0.343}, {"percent_of_the_conductivity": 12.2, "part_of_the_mean_Hall_coefficient_1e-10_m3_C": -0.991}]}, "magnetoresistance": {"about": "The rise of the resistivity in a field, in % and to no finer than 0.001, for equal paths. It depends only on the field times the path. A mean is over fields and currents along x, y and z. These values have no lab check.", "transverse_mean": {"r²SCAN": {"100 T nm": 1.4, "1000 T nm": 41.0}, "PBEsol": {"100 T nm": 1.5, "1000 T nm": 41.0}, "LAK": {"100 T nm": 1.4, "1000 T nm": 39.0}, "HSE06": {"100 T nm": 1.6, "1000 T nm": 39.0}, "r²SCAN with spin–orbit coupling": {"100 T nm": 1.3, "1000 T nm": 40.0}}, "longitudinal_mean": {"r²SCAN": {"100 T nm": 1.1, "1000 T nm": 17.0}, "PBEsol": {"100 T nm": 1.1, "1000 T nm": 18.0}, "LAK": {"100 T nm": 1.0, "1000 T nm": 15.0}, "HSE06": {"100 T nm": 1.2, "1000 T nm": 17.0}, "r²SCAN with spin–orbit coupling": {"100 T nm": 0.92, "1000 T nm": 16.0}}}, "Fermi_surface": {"r²SCAN": {"rho_lambda_1e-16_ohm_m2": 10.0, "mean_speed_1e5_m_s": 3.67, "ballistic_conductance_1e15_S_m2": {"(001)": 0.692, "(110)": 0.742, "(111)": 0.796}}, "PBEsol": {"rho_lambda_1e-16_ohm_m2": 9.87, "mean_speed_1e5_m_s": 3.57, "ballistic_conductance_1e15_S_m2": {"(001)": 0.701, "(110)": 0.751, "(111)": 0.808}}, "LAK": {"rho_lambda_1e-16_ohm_m2": 10.4, "mean_speed_1e5_m_s": 3.45, "ballistic_conductance_1e15_S_m2": {"(001)": 0.664, "(110)": 0.718, "(111)": 0.763}}, "HSE06": {"rho_lambda_1e-16_ohm_m2": 10.9, "mean_speed_1e5_m_s": 4.49, "ballistic_conductance_1e15_S_m2": {"(001)": 0.638, "(110)": 0.686, "(111)": 0.724}}, "r²SCAN with spin–orbit coupling": {"rho_lambda_1e-16_ohm_m2": 10.1, "mean_speed_1e5_m_s": 3.64, "ballistic_conductance_1e15_S_m2": {"(001)": 0.682, "(110)": 0.733, "(111)": 0.784}}}, "at_0_K": {"Hall_coefficient_1e-10_m3_C": {"r²SCAN": {"equal_mean_free_paths": -0.154, "equal_relaxation_times": 0.255}}, "largest_change_of_a_component_with_finer_meshes_and_sheets_in_r²SCAN": {"equal_mean_free_paths": {"1e-10_m3_C": 0.0, "percent_of_the_largest_component": 0.2}, "equal_relaxation_times": {"1e-10_m3_C": 0.003, "percent_of_the_largest_component": 1.4}}}, "second_code": {"method": "VASP 6.6.1's PBEsol bands on the same structure, interpolated by BoltzTraP2 and summed at 295 K by our own code. That interpolation converges slowly where bands cross, so its values on a coarser mesh are given too.", "Hall_coefficient_1e-10_m3_C_from_2736_distinct_k_points": {"equal_mean_free_paths": -0.074, "equal_relaxation_times": 0.34}, "Hall_coefficient_1e-10_m3_C_from_1300_distinct_k_points": {"equal_mean_free_paths": -0.068, "equal_relaxation_times": 0.339}, "largest_difference_from_dft's_PBEsol_as_percent_of_its_largest_component": {"equal_mean_free_paths": 13.0, "equal_relaxation_times": 13.0}}, "copper_calculated_likewise": {"Hall_coefficient_at_295_K_1e-10_m3_C": {"with_the_phonons'_scattering": {"r²SCAN": -0.399, "PBEsol": -0.389, "RPBE": -0.477}, "equal_mean_free_paths": {"r²SCAN": -0.357, "PBEsol": -0.358, "LAK": -0.35, "HSE06": -0.375}, "equal_relaxation_times": {"r²SCAN": -0.452, "PBEsol": -0.453, "LAK": -0.444, "HSE06": -0.472}}, "transverse_magnetoresistance_at_100_T_nm_percent": {"r²SCAN": 0.027, "PBEsol": 0.027, "LAK": 0.027, "HSE06": 0.028}}, "structure_in_r²SCAN": {"conventional_cell": {"lengths_A": [6.0624, 6.0624, 6.0624], "angles_deg": [90.0, 90.0, 90.0]}, "primitive_vectors_A": [[0.0, 3.0312, 3.0312], [3.0312, 0.0, 3.0312], [3.0312, 3.0312, 0.0]], "fractional_sites": [["Ni", 0.25, 0.25, 0.25], ["Ni", 0.75, 0.75, 0.75], ["Zr", 0.0, 0.0, 0.0], ["Ga", 0.5, 0.5, 0.5]]}, "notes_on_the_results": {"doubts": ["In HSE06 the program warned of a possible lower state, with a gap or unpaired spins, though true metals can get that warning too. None was searched for.", "Its lattice has imaginary harmonic phonons at 295 K in r²SCAN, PBEsol and RPBE, of up to 4.4i meV. Whether the real crystal keeps this structure wasn't calculated.", "The mean Hall coefficient's sign depends on the scattering: r²SCAN's for equal paths is the opposite of that for equal times, and so may be wrong.", "In r²SCAN its bands' parts of the mean Hall coefficient for equal paths nearly cancel, so unequal scattering could change even its sign."]}, "run_times": ["r²SCAN relaxation of the crystal, with a search for lower electronic states, in our DFT code (4 atoms): 24 s on 32 vCPUs (AMD EPYC).", "r²SCAN Fermi sheets at 295 K, with their orbits in a magnetic field, in our DFT code (4 atoms): 872 s on 16 vCPUs (AMD EPYC 9755).", "r²SCAN Fermi sheets at 0 K, with their orbits in a magnetic field, in our DFT code, 2 runs (4 atoms): 39 to 76 s each on 16 vCPUs (Intel Xeon).", "PBEsol Fermi sheets at 295 K, with their orbits in a magnetic field, in our DFT code (4 atoms): 292 s on 16 vCPUs (Intel Xeon).", "LAK Fermi sheets at 295 K, with their orbits in a magnetic field, in our DFT code (4 atoms): 242 s on 16 vCPUs (Intel Xeon).", "HSE06 Fermi sheets at 295 K, with their orbits in a magnetic field, in our DFT code (4 atoms): 445 s on 16 vCPUs (AMD EPYC 9755).", "r²SCAN with spin–orbit coupling Fermi sheets at 295 K, with their orbits in a magnetic field, in our DFT code, in which at least one calculation stopped for want of memory: 57 s on 16 vCPUs (Intel Xeon).", "r²SCAN with spin–orbit coupling Fermi sheets at 295 K, with their orbits in a magnetic field, in our DFT code (4 atoms): 21 s on 16 vCPUs (AMD EPYC 9R45).", "r²SCAN phonons and their Hall coefficient, in our DFT code (4 atoms): 804 s on 32 vCPUs (AMD EPYC).", "PBEsol relaxation of the crystal, with a search for lower electronic states, in our DFT code (4 atoms): 33 s on 32 vCPUs (Intel Xeon).", "PBEsol phonons and their Hall coefficient, in our DFT code (4 atoms): 453 s on 32 vCPUs (Intel Xeon).", "RPBE relaxation of the crystal, with a search for lower electronic states, in our DFT code (4 atoms): 28 s on 32 vCPUs (Intel Xeon).", "RPBE phonons and their Hall coefficient, in our DFT code (4 atoms): 429 s on 32 vCPUs (AMD EPYC).", "r²SCAN with spin–orbit coupling Fermi sheets at 295 K, for the sum over their triangles, in our DFT code (4 atoms): 53 s on 16 vCPUs (Intel Xeon)."]}